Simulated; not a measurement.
{"formula": "KCu(SO4)2", "space_group": "P-1", "property": "refractive index and optical absorption", "method": {"name": "r²SCAN by independent particles, moved to HSE06's gap, without excitons, local fields, phonons or spin–orbit coupling", "program": "dft"}, "notes": ["Local fields, which are strong in a molecule or a molecular ion, would lower the index most along its bonds, and can halve the birefringence.", "The onsets share the error of HSE06's gap. In our one test on a compound with trivalent Cu, Ag or Au, the mixed-valent AgO, HSE06's gap was a few tenths of an eV narrower than the measured one, though it often overstates other metals' gaps between d levels.", "Coordinates of k are in the reciprocal axes of the conventional cell.", "The remaining notes are on the crystal's structure and ground state.", "In our tests on oxides and fluorides of Cu or Ag that is beyond divalent, the gap in r²SCAN was typically 45 to 65% narrower than HSE06's, which may itself be too wide."], "caution": "Some of these results are doubtful; see the notes after them.", "structure": {"cell": {"a": 4.354, "b": 4.973, "c": 8.186, "alpha": 78.26, "beta": 85.47, "gamma": 68.83}, "sites": [["K", "1a", 0, 0, 0], ["Cu", "1b", 0, 0, 0.5], ["S", "2i", 0.3992, 0.3545, 0.2877], ["O", "2i", 0.2019, 0.272, 0.436], ["O", "2i", 0.2492, 0.866, 0.6933], ["O", "2i", 0.2921, 0.3297, 0.13], ["O", "2i", 0.3863, 0.6465, 0.2973]], "relaxed_in": "r²SCAN", "starting_structure": "a calculated one from the Alexandria database"}, "values": {"refractive_index_at_long_wavelengths": 2.09, "electronic_permittivity": 4.38, "refractive_index_at_589_nm": 2.91, "refractive_index_at_589_nm_by_polarisation": {"at 47° from c": 1.69, "at 41° from a": 2.99, "at 33° from b": 3.68}, "birefringence_at_long_wavelengths": 0.737, "birefringence_at_589_nm": 1.989, "abbe_number": null, "onset_of_direct_absorption_at_1_per_μm_eV": 2.15, "onset_above_band_gap_eV": 0.03, "onset_of_direct_absorption_at_10_per_μm_eV": 2.24, "direct_absorption_at_589_nm_per_μm": 0, "efficiency_of_an_ideal_solar_cell_0.5_μm_thick_by_direct_absorption_percent": 19.2}, "ground_state": {"method": "r²SCAN", "program": "dft", "energy_above_hull_meV_per_atom": 35, "magnetic_order": "none"}, "notes_on_the_results": {"notes": ["The shift to HSE06's gap, of 1.05 eV, is probably set by d or f levels. It would then be false for the other transitions, and this spectrum far from the real one.", "Every transition is moved up by 1.05 eV, which makes the least direct gap 2.15 eV, as in HSE06. The band gap in HSE06 is 2.12 eV, and without phonons nothing is absorbed between the two.", "The transition across r²SCAN's least direct gap, at the zone-boundary point k = (0, 0.5, 0.5), is forbidden or nearly so: its Kane energy 2|p|²/m is under 0.01 eV. No transition at that point up to 3.0 eV higher has a mean Kane energy of 1 eV. But absorption is strong just above that gap, so the transition across the least direct gap doesn't describe the edge.", "Some polarisation reaches 1 per μm at 2.15 eV, and at 2.47 eV all of them do, a spread of 0.32 eV. The first polarisation lies at 22° from b and the last at 50° from c, 81° apart.", "Up to 9 eV, the mean ε₂, smoothed by 0.1 eV, has 5 peaks, of which the lowest in energy and the most prominent are 12 at 2.7 eV, 2.2 at 4.2 eV, 1.1 at 5.4 eV and 0.24 at 7.8 eV.", "The mean index rises by 0.1564 from 656 to 486 nm, for an Abbe number of 12.3, which doesn't count, since the crystal absorbs at or near those wavelengths.", "Sunlight (AM1.5G) offers 12.0 mA/cm² above the band gap of 2.12 eV, of which a film 500 nm thick on a mirror, with no reflection at its front, absorbs 11.4. With only the radiative loss of a perfect absorber with that gap, a film's efficiency would be 19.2%.", "If this gap lies between the filled and the empty d levels of Cu, HSE06 may overstate it, since in pyrite it sets such levels over 1 eV farther apart than GW does (Zhang and Jiang, 2021, Front. Chem. 9, 747972). The onsets would then be too high, and the index too low.", "In hindsight, the test on AgO probably shows no error of HSE06's."], "on_the_method": {"known_error": "In our test on pyrite, in which so large a shift was set by d levels, this method put the edge of absorption over 1 eV too high."}}, "run_times": {"this_property": ["HSE06 single point with band energies (12 atoms, 90 k-points, bands at 8 k-points): 14 s on 16 vCPUs (AMD EPYC).", "r²SCAN single point with independent-particle optics (12 atoms, 126 k-points, 80 bands, k·p interpolation between the k-points): 68 s on 4 vCPUs (Intel Xeon).", "r²SCAN single point with independent-particle optics (12 atoms, 126 k-points, 1 k-point for the optics, 16 empty bands): 35 s on 4 vCPUs (Intel Xeon).", "Together these used 11 vCPU-minutes."]}}